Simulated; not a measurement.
{"formula": "TiNb12In3", "space_group": "Pmmm", "property": "Bader charges", "method": {"name": "r²SCAN, with Bader's analysis of the density", "program": "our DFT code", "known_error": "In our tests on over 100 crystals, our DFT code's and VASP's mean charges of an element differed by 0.01 e in the median, and by about 0.3 e at most, in perchlorates, where our DFT code's match a calculation with all the electrons."}, "notes": ["Sites are numbered by element in the order of the structure's list, and are given only where an element's atoms differ by 0.05 e or more.", "A Bader charge is not an oxidation state: in a salt it's usually smaller, and in an alloy it also counts how the atoms share the space.", "Our own script averages the atoms' charges, and gives any maximum of the density on a bond between two like atoms of a non-metal or metalloid to those atoms.", "Electrons between the atoms, as in an electride, count as an atom's unless the density has a maximum there."], "values": {"mean_charges_e": {"Ti": 0.93, "Nb": 0.14, "In": -0.85}, "charges_of_unlike_sites_e": {"Nb1": 0.0, "Nb2": 0.27, "Nb3": 0.04, "Nb4": 0.26, "Nb5": 0.12, "In1": -0.77, "In2": -0.89}, "mean_basin_volumes_Å3": {"Ti": 11.9, "Nb": 18.4, "In": 21.0}}, "structure": {"cell": {"a": 5.273, "b": 5.306, "c": 10.585}, "sites": [["Ti", "1a", 0, 0, 0], ["Nb", "2k", 0.2409, 0.5, 0], ["Nb", "2l", 0.249, 0.5, 0.5], ["Nb", "2s", 0.5, 0, 0.1213], ["Nb", "2s", 0.5, 0, 0.3748], ["Nb", "4u", 0, 0.2426, 0.2455], ["In", "1c", 0, 0, 0.5], ["In", "2t", 0.5, 0.5, 0.2496]], "relaxed_in": "r²SCAN", "starting_structure": "a calculated one from the Alexandria database"}, "ground_state": {"method": "r²SCAN", "program": "our DFT code", "energy_above_hull_meV_per_atom": 18, "magnetic_order": "none"}, "run_times": {"this_property": ["Our DFT code, r²SCAN single point with Bader charges (16 atoms, 294 k-points): 18 s on 16 vCPUs (AMD EPYC)."]}}